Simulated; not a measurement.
{"formula": "Sr2NiO4", "space_group": "Fd-3m", "property": "surface energy and work function", "of": {"face": "(2 1 0)", "terminations": ["Ni, with O at 0.37 Å beneath it as cut", "O, with Sr2O2 at 0.16 Å beneath it as cut"]}, "method": {"name": "r²SCAN on a slab", "program": "dft", "known_error": "In our r²SCAN tests on four faces of Fe and Ni, work functions were 0.25 to 1.0 eV too low, and Fe's mean surface energy matched measurement; other magnets' are untested."}, "notes": ["The surface stress is rough: in our test on one face of a metal, it went from 0.8 to 1.9 N/m with the mesh and the thickness.", "The moments are sizes, for each element's outermost atoms, however deep those lie. Each is within a sphere whose radius is about 0.4 of its atom's shortest bond, so a change in that bond at the face changes the value by that alone.", "The cut breaks 11.9 Sr–O (2.50 Å) and 4.0 Ni–O (1.85 Å) bonds per nm², for the two new faces together.", "The slab's two sides differ, so its energy and stress are their means, and any pair of numbers is in the order of the terminations.", "The slab's atoms weren't shaken in DFT, so any distortion that orders the orbitals at the face may have been missed. In our tests with a U on six faces whose ions have a choice of orbitals, shaking lowered two surface energies, by 12 and 23%.", "The slab is bare and stoichiometric. A learned potential (PET-OMat) chose its cut and starting positions, from which r²SCAN relaxed it, with its middle held. A reconstruction may have been missed, and no other thickness was tried.", "The remaining notes are on the crystal's structure and ground state.", "Without a U, r²SCAN can turn an insulating oxide or halide with moments into a metal.", "r²SCAN can give a metal moments that are too large, or that the real one lacks, and can choose the wrong order."], "caution": "Some of these results are doubtful; see the notes after them.", "structure": {"origin_choice": 2, "cell": {"a": 9.485}, "sites": [["Sr", "16c", 0, 0, 0], ["Ni", "8b", 0.375, 0.375, 0.375], ["O", "32e", 0.2626, 0.2626, 0.2626]], "relaxed_in": "r²SCAN", "starting_structure": "a calculated one from the Open Quantum Materials Database", "slab": {"atoms": 70, "thickness_A": 10.6, "surface_cell": {"a": 9.48, "b": 11.62, "gamma": 114.1}}}, "values": {"mean_surface_energy_J_per_m2": null, "work_function_eV": [4.04, 3.95], "mean_tensile_surface_stress_averaged_over_directions_N_per_m": -0.8, "outer_atoms_move_out_from_slab_middle_A": [{"Ni": -0.72}, {"O": -0.98}], "moment_within_spheres_of_topmost_atoms_μB": [{"Ni": 1.38, "O": 0.42}, {"Ni": 1.61, "O": 0.08}], "their_moment_within_spheres_in_the_crystal_μB": [{"Ni": 2.03, "O": 0.39}, {"Ni": 2.03, "O": 0.39}]}, "ground_state": {"method": "r²SCAN", "program": "dft", "energy_above_hull_meV_per_atom": 452, "magnetic_order": "ferromagnetic"}, "notes_on_the_results": {"notes": ["Relaxed in a learned potential, the crystal would itself distort in this face's cell. That may have lowered the surface energy by up to 0.69 J/m², so it isn't given as a value. The slab's free planes may have distorted too, so its other values are less sure.", "Relaxing forms new O–O bonds of 1.46 Å.", "It moves O atoms by up to 2.0 Å, so the values are of a face that has rearranged, and may no longer end as it was cut.", "The slab was started in the crystal's magnetic order, and no other was tried, but the spins of some O atoms near a face turned over.", "The atoms of so soft a crystal can stay where the learned potential left them, with forces under the limit, so the outer atoms' moves are unsure.", "In r²SCAN+U (U = 2.4 eV on Ni) the crystal is a metal. Here it's relaxed and cut without the U, which our slabs keep only for closed shells, or for magnets with a clear gap. The slab's d or f electrons may still have settled in other orbitals than the crystal's, which isn't checked directly.", "The remaining notes are on the crystal's structure and ground state.", "Another structure of this formula, one built by analogy with a form of Sr₂FeO₄, in space group I4/mmm, lies 396 meV per atom below the crystal.", "The Ni ions lie on a symmetry axis and, by a rough count from the net moment, may have their d level partly filled. Uniform strains that split it led to no clearly lower state, but no run started from a Jahn–Teller distortion that alternates from ion to ion. So r²SCAN could have missed a gap that needs such a distortion, or an order of the orbitals or charges."]}, "run_times": {"this_property": ["The learned potential PET-OMat, first guess at the structure, which DFT may not use (14 atoms): 10 s on 4 vCPUs (AMD EPYC).", "The learned potential PET-OMat, screening and relaxations of candidate slabs, 5 runs: from 2.4 min (at most 96 atoms, 1 face) to 9.9 min (at most 96 atoms, 7 faces) on 16 vCPUs (AMD EPYC), summing to 23 min.", "r²SCAN relaxation in a fixed cell, 3 runs (spin-polarised, cell with vacuum): from 6.2 min (56 atoms, 36 k-points, 7 steps) to 11 min (70 atoms, 16 k-points, 13 steps) on 16 vCPUs (AMD EPYC), summing to 27 min.", "r²SCAN single point, 6 runs (spin-polarised): from 2.2 min (14 atoms, 930 k-points) to 8.4 min (70 atoms, 30 k-points, cell with vacuum) on 16 vCPUs (AMD EPYC), summing to 26 min.", "Together these used 20 vCPU-hours.", "These runs were for 3 cuts of its faces together."]}}